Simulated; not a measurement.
{"formula": "In2GeSe", "space_group": "I-42d", "property": "point defect", "of": {"defect": "Se on In's site"}, "method": {"name": "HSE06 supercell at one k-point, with the atoms held where r²SCAN+rVV10 left them after a search in PBEsol, and corrected for its size", "program": "VASP 6.6.1, with our DFT code for the band gap and the permittivities, our DFT code for the step to the valence-band top, our DFT code for the search for higher spins, and pydefect 0.10.1 for the correction", "known_error": "This sort of defect wasn't checked systematically, but donors' levels deeper than 0.1 eV were 0.3 eV from measured ones on average, and anion vacancies' 0.5 eV. Any check of this hybrid's levels against measurement, here or in the notes, used r²SCAN's step from the supercell's highest filled level to the valence-band top. None was repeated with the hybrid's own step, which is used here. That step is calculated in our DFT code, and is taken to be the same in VASP."}, "notes": ["Only the nearest neighbours are listed, so longer bonds may be left out."], "caution": "Some of these results are doubtful; see the notes after them.", "structure": {"cell": {"a": 6.122, "c": 12.458}, "sites": [["In", "8d", 0.2283, 0.25, 0.125], ["Ge", "4a", 0, 0, 0], ["Se", "4b", 0, 0, 0.5]], "relaxed_in": "r²SCAN+rVV10", "starting_structure": "a calculated one from the Alexandria database"}, "values": {"host_band_gap_eV": 0.49, "stable_charges": [1, 0, -1], "transition_levels": [{"charges": "+1/0", "above_valence_band_eV": 0.02, "below_conduction_band_eV": 0.47}, {"charges": "0/-1", "above_valence_band_eV": 0.47, "below_conduction_band_eV": 0.02}]}, "ground_state": {"method": "r²SCAN+rVV10", "program": "our DFT code", "energy_above_hull_meV_per_atom": 15, "magnetic_order": "none"}, "notes_on_the_results": {"notes": ["Charges from +3 to −1 were calculated, in a supercell of 48 atoms whose images lie 11.5 Å apart. There, at one mean-value k-point, away from Γ, VASP relaxed 19 defect structures with PBEsol, and then, with r²SCAN+rVV10, the best at each charge that the defect held. A relaxation stops, often at its first step in the second functional, once it is predicted to gain under 4 meV more in the first or 8 meV in the second, and that gain is counted. One that runs out of steps may have up to 50 meV left. The size correction (after Kumagai and Oba) uses a static permittivity of 15.5 to 17.1 by axis, from our DFT code's perturbation theory with r²SCAN. That functional gives this crystal a direct gap of only 0.24 eV, so the permittivity is a rough one, from a coarse k-mesh that avoids the points of high symmetry.", "VASP then ran HSE06 on four of the defect's structures and on the perfect cell, with the atoms held. Those are the states that were stable in r²SCAN or might become so, and the hybrid hasn't tested any other charge. The valence-band top is the perfect cell's highest level, moved by HSE06's own step from its k-point to the true top, and the gap of 0.5 eV is HSE06's by our DFT code. The step from the perfect cell's highest filled level to the valence-band top is 0.14 eV, by two HSE06 runs in our DFT code on r²SCAN+rVV10's structures: the perfect supercell at its one k-point, and the crystal's own cell on a k-mesh. Having only one k-point shifts that level, usually downwards through the exact exchange, and counting the step from it cancels that error.", "As the Fermi level rises through the gap, the defect's charge goes from +1 to 0, then −1. (+1/0) lies 0.02 eV above the valence-band top and 0.47 eV below the conduction-band bottom. (0/−1) lies 0.47 eV above the valence-band top and 0.02 eV below the conduction-band bottom.", "Counting from the valence-band top, the study from r²SCAN+rVV10's energies, in the same gap, has (+1/0) at 0.04 eV; (0/−1) at 0.48 eV.", "At a charge of +1, it has 2 Ge at 2.44 Å and 1 Se at 2.95 Å, where In had 2 Ge at 2.59 Å and 2 Se at 2.74 Å (of which 1 Se is now 3.06 Å away). At a charge of 0, with one unpaired electron and 33% of the atoms' spin on one Se, it has 2 Ge at 2.41 Å, where In had 2 Ge at 2.59 Å and 2 Se at 2.74 Å (of which 2 Se are now 3.10 to 3.59 Å away), and lies 1.0 Å off the site. At a charge of −1, it has 2 Ge at 2.39 to 2.42 Å, where In had 2 Ge at 2.59 Å and 2 Se at 2.74 Å (of which 2 Se are now 3.14 to 3.48 Å away), and lies 0.9 Å off the site.", "Where a closed shell's last filled and first empty orbitals lay close in energy and were at least partly localised, our DFT code relaxed it in r²SCAN+rVV10 both without spin and as a triplet. For the charge of +1, where they lay 0.27 eV apart, the triplet lies 0.17 eV higher than the closed shell once the spread carriers have moved with the band edges (0.05 eV higher before). So the spin at +1 is unsure in r²SCAN+rVV10. Our DFT code then ran HSE06 on both spins, each held at its own structure in r²SCAN+rVV10. In HSE06 the triplet at +1 is 0.03 eV higher than the closed shell. That is too near for HSE06 to settle the spin. At the closed shell's structure instead, the triplet lies 0.11 eV higher than the closed shell. No state with opposed spins and no net moment was sought.", "Not every starting structure settled in the search for a distortion that traps an electron at a charge of +1, so a lower state at a charge of 0 may have been missed.", "The level (+1/0) lies so near the valence-band top that the charge +1 may not be stable. The level (0/−1) lies so near the conduction-band bottom that the charge −1 may not be stable.", "The remaining notes are on the crystal's structure and ground state.", "In r²SCAN+rVV10, a gap as narrow as this crystal's is often half the real one, or less."]}, "run_times": {"this_property": ["Our DFT code, r²SCAN single point, 2 runs (8 atoms): 6 s (36 k-points) and 12 s (200 k-points) on 4 vCPUs (AMD EPYC).", "Our DFT code, r²SCAN single point with band energies, 4 runs (8 atoms): from 7 s (75 k-points, bands at 4 k-points) to 19 s (5×5×5 k-mesh, bands at 70 k-points) on 4 vCPUs, summing to 47 s.", "Our DFT code, HSE06 single point with band energies, 2 runs (8 atoms, 75 k-points): 56 s (bands at 1 k-point) and 68 s (bands at 3 k-points) on 16 vCPUs (AMD EPYC).", "Our DFT code, r²SCAN DFPT permittivity and Born charges with their ground state (8 atoms, 32 k-points): 7.5 min on 4 vCPUs (Intel Xeon 6975P-C).", "Our DFT code, r²SCAN DFPT Γ-point phonons with their ground state (8 atoms, 32 k-points): 12 min on 4 vCPUs (Intel Xeon 6975P-C).", "pydefect, finite-size charge corrections, 32 runs: 2 to 3 s each on 4 vCPUs, summing to 78 s.", "Our DFT code, r²SCAN+rVV10 relaxation of a supercell's atoms, to compare its spins, 2 runs (48 atoms, 1 k-point): 2.9 min (3 steps) and 7.4 min (spin-polarised, 4 steps) on 4 vCPUs (Intel Xeon).", "Our DFT code, HSE06 single point of a supercell, to compare its spins, 3 runs (48 atoms, 1 k-point): from 3.0 min to 7.2 min (spin-polarised) on 4 vCPUs (Intel Xeon), summing to 16 min.", "Our DFT code, HSE06 single point of the perfect supercell for the step to the valence-band top (48 atoms, 1 k-point): 18 s on 16 vCPUs (Intel Xeon).", "Our DFT code, HSE06 single point with band edges for the step to the valence-band top (8 atoms, 100 k-points): 40 s on 16 vCPUs (Intel Xeon).", "Its runs, timed or not, include those on the perfect crystal, and the semilocal search for the defect's structures."]}}